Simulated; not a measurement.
{"formula": "La2AgAuGe2", "space_group": "P-6m2", "property": "Bader charges", "method": {"name": "r²SCAN, with Bader's analysis of the density", "program": "our DFT code", "known_error": "In our tests on over 100 crystals, our DFT code's and VASP's mean charges of an element differed by 0.01 e in the median, and by about 0.3 e at most, in perchlorates, where our DFT code's match a calculation with all the electrons."}, "notes": ["Sites are numbered by element in the order of the structure's list, and are given only where an element's atoms differ by 0.05 e or more.", "A Bader charge is not an oxidation state: in a salt it's usually smaller, and in an alloy it also counts how the atoms share the space.", "Our own script averages the atoms' charges, and gives any maximum of the density on a bond between two like atoms of a non-metal or metalloid to those atoms.", "Electrons between the atoms, as in an electride, count as an atom's unless the density has a maximum there.", "The values leave out spin–orbit coupling."], "values": {"mean_charges_e": {"La": 1.63, "Ag": -0.57, "Au": -1.03, "Ge": -0.83}, "charges_of_unlike_sites_e": {"Ge1": -0.65, "Ge2": -1.01}, "mean_basin_volumes_Å3": {"La": 22.6, "Ag": 23.0, "Au": 26.3, "Ge": 25.0}}, "structure": {"cell": {"a": 4.513, "c": 8.194}, "sites": [["La", "2g", 0, 0, 0.251], ["Ag", "1c", "1/3", "2/3", 0], ["Au", "1f", "2/3", "1/3", 0.5], ["Ge", "1d", "1/3", "2/3", 0.5], ["Ge", "1e", "2/3", "1/3", 0]], "relaxed_in": "r²SCAN", "starting_structure": "a calculated one from the Open Quantum Materials Database"}, "ground_state": {"method": "r²SCAN", "program": "our DFT code", "energy_above_hull_meV_per_atom": 6, "magnetic_order": "none"}, "run_times": {"this_property": ["Our DFT code, r²SCAN single point with Bader charges (6 atoms, 726 k-points): 23 s on 4 vCPUs (AMD EPYC)."]}}